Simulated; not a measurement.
{"formula": "CuWO4", "space_group": "P-1", "property": "the elastic constants, and the bulk, shear and Young's moduli", "method": {"name": "small strains, starting from the crystal as relaxed in revPBE+D3", "program": "our DFT code", "run_in": "revPBE+D3", "as_run": ["Our DFT code strained the relaxed crystal, in revPBE+D3."], "by_quantity": ["bulk modulus: revPBE+D3, Hill's mean"], "in_general": "The cell is strained slightly along each independent direction, its atoms are relaxed, and the elastic constants are read from the stresses, in the ground state's own method and magnetic order. The moduli are Hill's means for a dense polycrystal at 0 K. They say how a perfect crystal gives at first, and nothing of when it yields or breaks. Our DFT code, VASP or ABINIT gives the forces and stresses, and our own scripts fit the constants to them. Outside our DFT code they also relax the atoms, and they correct VASP's stress for its cutoff."}, "notes": ["Our DFT code strained the relaxed crystal, in revPBE+D3."], "caution": "Some of these results are doubtful; see the notes after them.", "structure": {"cell": {"a": 4.726, "b": 4.903, "c": 5.925, "alpha": 87.82, "beta": 82.17, "gamma": 87.04}, "sites": [["Cu", "2i", 0.004, 0.25, 0.3421], ["W", "2i", 0.4801, 0.2534, 0.8287], ["O", "2i", 0.2341, 0.9057, 0.3807], ["O", "2i", 0.2522, 0.4283, 0.6485], ["O", "2i", 0.2812, 0.9474, 0.9114], ["O", "2i", 0.2842, 0.4305, 0.119]], "relaxed_in": "revPBE+D3", "starting_structure": "a measured one from the Crystallography Open Database"}, "values": {"bulk_modulus_in_GPa": 105, "shear_modulus_in_GPa": 52, "Young's_modulus_in_GPa": 134}, "notes_on_the_results": {"notes": ["Elastic constants in GPa (atoms relaxed under strains of about 1%, x along a and y in the plane of a and b): C₁₁ = 170, C₁₂ = 96.4, C₁₃ = 92.8, C₂₂ = 266, C₂₃ = 98.4, C₃₃ = 174, C₄₄ = 70.4, C₅₅ = 51.6, C₆₆ = 69.0, C₁₄ = −5.3, C₁₅ = −48.1, C₁₆ = −34.2, C₂₄ = −20.2, C₂₅ = −19.3, C₂₆ = −52.0, C₃₄ = −25.1, C₃₅ = −44.2, C₃₆ = −10.7, C₄₅ = 6.6, C₄₆ = 1.5, C₅₆ = −2.1.", "A polycrystal, by Hill's mean: bulk modulus 105 GPa, shear modulus 52.3 GPa, Young's modulus 134 GPa, Poisson's ratio 0.29. The crystal is so anisotropic that the mean is only a rough guide, since Reuss's and Voigt's bounds put the bulk modulus between 77.6 and 132 GPa."]}, "run_times": {"this_calculation": ["Our DFT code, revPBE+D3 relaxation in a fixed cell for the elastic constants, 13 runs (24 atoms, 210 k-points, spin-polarised): from 28 s (2 steps) to 2.7 min (6 steps) on 16 vCPUs, summing to 20 min."]}}